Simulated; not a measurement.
{"formula": "BaCa2ZnF8", "space_group": "P-1", "property": "spin–orbit splittings at the band edges", "method": {"name": "r²SCAN with spin–orbit coupling", "program": "dft", "known_error": "In our tests on 11 semiconductors with no atom heavier than tellurium, r²SCAN's split-off energies were typically 5% under the measured ones (in Carrier and Wei, arXiv:cond-mat/0403409), while its gaps are usually too narrow, and its spin splittings have had only one test against measurement (Sakano et al., arXiv:1205.3005)."}, "notes": ["The bands, and so the gap, were made self-consistent with spin–orbit coupling, with no atom moved.", "The crystal has an inversion, which with time reversal keeps every level twofold, so no band's spins are split.", "Coordinates of k are in the reciprocal axes of the conventional cell.", "The remaining notes are on the crystal's structure and ground state.", "The gap of a halide in r²SCAN is typically 25 to 35% too narrow, by our tests."], "structure": {"cell": {"a": 4.345, "b": 5.444, "c": 7.574, "alpha": 90.92, "beta": 85.96, "gamma": 87.83}, "sites": [["Ba", "1a", 0, 0, 0], ["Ca", "2i", 0.4488, 0.5117, 0.2677], ["Zn", "1b", 0, 0, 0.5], ["F", "2i", 0.0657, 0.3111, 0.7292], ["F", "2i", 0.1638, 0.171, 0.297], ["F", "2i", 0.3577, 0.7486, 0.5141], ["F", "2i", 0.4911, 0.7294, 1.0036]], "relaxed_in": "r²SCAN", "starting_structure": "a calculated one from the Alexandria database"}, "values": {"r²SCAN_gap_without_the_coupling_eV": 5.78, "r²SCAN_gap_with_the_coupling_eV": 5.78, "valence_top_at": "zone-boundary point k = (0.5, 0, 0.5)", "conduction_bottom_at": "Γ", "valence_spin_splitting_meV": 0, "valence_spin_splitting_coefficient_α_eV_Å": 0, "conduction_spin_splitting_meV": 0, "conduction_spin_splitting_coefficient_α_eV_Å": 0}, "ground_state": {"method": "r²SCAN", "program": "dft", "energy_above_hull_meV_per_atom": 115, "magnetic_order": "none"}, "notes_on_the_results": {"notes": ["Without the coupling, neither edge is a threefold level that lies clear of the other bands, so no split-off energy is given."]}, "run_times": {"this_property": ["r²SCAN+SOC single point with band energies (12 atoms, 48 k-points, with a search for the band edges over many further k-points): 13 s on 16 vCPUs (AMD EPYC)."]}}